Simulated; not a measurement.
{"fragment": "AlH(CH3O)", "formula": "AlCH4O", "face": "Al₃Ta(110)", "about": "Part of a network of reactions for the thermal atomic layer deposition of Al3Ta on itself. The slab was cut from the crystal at rev-vdW-DF2's lattice (a = 3.846, c = 8.550 Å), and is 8.1 Å thick, with its lowest 57% of atoms held and Al outermost. In rev-vdW-DF2 it had the lowest surface energy of 23 endings of 9 low-index faces that aren't polar, each in its smallest cell, at chemical potentials midway between those of the film's equilibria with its two neighbouring solids. In rev-vdW-DF2's tests of this slab with Cl, CO and an adatom, a finer k-mesh than the energies' moved an energy of adsorption by up to 0.01 eV (0.7%), a wider cell (where the site was the same) by 0.01 eV (0.6%), and more held layers by 0.04 eV (2.3%), where the percentages are of those energies' mean size.", "method": "Plane-wave PAW DFT. rev-vdW-DF2 made the structures and vibrations, from starts that learned potentials proposed, and r²SCAN+rVV10, optB88-vdW and RPBE are single points on those structures. optB88-vdW is close kin to rev-vdW-DF2, so their agreement shows little, and RPBE has no dispersion, so it binds large fragments too weakly. A star marks what is adsorbed. Each fragment is alone in its cell on a clean face, where a film that grows is crowded and rough. Energies are electronic, with no zero-point energy unless they say so. The slab is Al66Ta18, with its lowest 48 atoms held, in a cell of 1.40 nm² by 25 Å, with a dipole correction. Its k-mesh is 2×2 shifted for structures and 3×3 for energies, which are extrapolated from a Gaussian smearing of 0.2 eV. Each energy had a search for lower electronic states. rev-vdW-DF2's also tested for a magnet, and the other methods have spin only where it found one. Free molecules and solids were relaxed in rev-vdW-DF2 too, in cells and meshes of their own, and each method has one cutoff for them and the slab. Atoms count as bonded within 1.22 times the sum of their covalent radii plus 0.1 Å, and hollows of different stacking aren't told apart. Wavenumbers are with the slab held still, so by the reduced mass the stretch of a bond to one of its atoms is too low, by up to about half where that atom is much the lighter.", "search": "The learned potential PET-MAD relaxed 112 starts, which were made by docking it at random sites. It then tried 64 changes to the lowest. Another learned potential relaxed 144 more starts. DFT relaxed 5 of the proposed structures.", "known_errors": ["Against 9 binding energies of H, O and small molecules on Ru, Rh and Ir, derived from measurements, the mean absolute error was 0.33 eV (29% of the mean size) in rev-vdW-DF2, 0.49 (43%) in r²SCAN+rVV10, 0.33 (29%) in optB88-vdW and 0.29 (25%) in RPBE. In rev-vdW-DF2, all of them were too strong. RPBE's error is mostly that of NH₃ and two alkanes, which it binds too weakly or not at all. In rev-vdW-DF2, 7 differences between them of over 0.2 eV (0.61 on average) were 25% off, and 100% had the right sign. So rev-vdW-DF2 missed our pass mark (0.2 eV and 25%, with differences under 50% off and 85% right in sign). Trends between faces are barely tested. No measured case had a halogen, a precursor or a large ligand, or was on Mo or a compound.", "In all 26 whole reactions that were checked against tabulated enthalpies (of metal halides, carbonyls and RuO₄), all four methods put the way from the gaseous precursor to the film too far uphill, by a mean 1.6 to 1.9 eV a molecule (47% to 57% of the mean size). Their spread doesn't show this error, and how it's shared among the steps is unknown.", "A random 75 early fragments were searched again, about three times as hard and from another seed. In rev-vdW-DF2 that found a state over 0.1 eV lower (3% of a mean formation energy) in 6 of them, by at most 0.8 eV. The larger ones among them had had about 50 to 65 starts on PET-MAD, where later ones have 112."], "first_starts_that_became_something_else_on_PET-MAD": {"Al* + CH3O* + H*": 2, "Al(CH3O)* + H*": 2, "AlH* + CH3O*": 1}, "formation_energy_eV": {"reaction": "Al(solid) + CH4(g) + H2O(g) → AlH(CH3O)* + H2(g)", "rev-vdW-DF2": -0.64, "r²SCAN+rVV10": -0.62, "optB88-vdW": -0.83, "RPBE": 0.1, "range": "0.93 eV, 170% of their mean size (0.21 eV without RPBE)", "signs": "differ, but only by RPBE's"}, "in_rev-vdW-DF2": {"bonded": "Al to 4 Al and 1 Ta; O to 1 Al", "bonds_to_the_slab_Å": {"Al1–Ta(s)": [2.69], "Al1–Al(s)": [2.82, 2.93, 3.01, 3.09], "O6–Al(s)": [1.9]}, "own_bonds_Å": {"C2–H3": 1.1, "C2–H4": 1.1, "C2–H5": 1.1, "Al1–O6": 1.86, "C2–O6": 1.44, "Al1–H7": 1.6}, "bader_charge_e": -0.29, "bader_charges_e": {"Al1": 1.36, "C2": 0.47, "H3": 0.03, "H4": 0.01, "H5": 0.03, "O6": -1.47, "H7": -0.72}, "work_function_eV": {"clean": 4.01, "with_it": 3.79}, "d_band_centre_of_the_bonded_atoms_when_clean_eV": 0.47, "largest_move_of_a_slab_atom_Å": 0.14, "structure_Å": "Al1 0.00 0.00 1.44; C2 -1.77 -1.79 3.09; H3 -1.25 -1.32 3.93; H4 -2.82 -1.46 3.07; H5 -1.74 -2.89 3.21; O6 -1.11 -1.43 1.87; H7 0.56 0.53 2.85; Ta(s) 0.07 0.11 -1.24; Al(s) 1.47 -2.03 -0.07; Al(s) -1.32 2.29 0.01; Al(s) -1.38 -2.06 0.10; Al(s) 1.44 2.30 -0.03"}, "run_times": ["a search for a fragment's poses with the learned potential PET-MAD (91 atoms): 661 s on 16 vCPUs (AMD EPYC).", "relaxations with a learned potential, and not DFT (91 atoms): 29 s on one shared H100.", "rev-vdW-DF2 relaxation of a slab, 6 runs (84 to 91 atoms): 35 to 510 s each on 16 vCPUs (AMD EPYC, Intel Xeon).", "rev-vdW-DF2 single point on a slab, with a search for lower electronic states, 3 runs (84 to 91 atoms): 18 to 240 s each on 16 vCPUs (AMD EPYC).", "r²SCAN+rVV10 single point on a slab, with a search for lower electronic states, 2 runs (84 to 91 atoms): 126 to 134 s each on 16 vCPUs (AMD EPYC).", "optB88-vdW single point on a slab, with a search for lower electronic states, 2 runs (84 to 91 atoms): 29 to 64 s each on 16 vCPUs (AMD EPYC).", "RPBE single point on a slab, with a search for lower electronic states, 2 runs (84 to 91 atoms): 28 to 240 s each on 16 vCPUs (AMD EPYC, Intel Xeon).", "rev-vdW-DF2 force constants of an adsorbate by finite differences in the DFT code, 2 runs (91 atoms): 759 to 1,163 s each on 16 vCPUs (Intel Xeon)."]}